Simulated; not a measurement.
{"formula": "DyMgIn", "space_group": "P-62m", "property": "Bader charges", "method": {"name": "r²SCAN, with Bader's analysis of the density", "program": "our DFT code", "known_error": "In our tests on ten compounds of lanthanides with 4f in the core, our DFT code's charge on the lanthanide was 0.03 to 0.08 e higher than VASP's, and no other element's differed by more."}, "notes": ["Sites are numbered by element in the order of the structure's list, and are given only where an element's atoms differ by 0.05 e or more.", "A Bader charge is not an oxidation state: in a salt it's usually smaller, and in an alloy it also counts how the atoms share the space.", "Our own script averages the atoms' charges, and gives any maximum of the density on a bond between two like atoms of a non-metal or metalloid to those atoms.", "Electrons between the atoms, as in an electride, count as an atom's unless the density has a maximum there.", "The remaining notes are on the crystal's structure and ground state.", "Dy is calculated as trivalent, with its 4f electrons held in the core, so their moment and levels are left out. Its PAW file is pslibrary's, regenerated with an added f projector that was set by agreement with VASP."], "caution": "The crystal's structure or ground state is in some doubt; see the notes after the results.", "values": {"mean_charges_e": {"Dy": 1.37, "Mg": 1.36, "In": -2.73}, "charges_of_unlike_sites_e": {"In1": -3.01, "In2": -2.59}, "mean_basin_volumes_Å3": {"Dy": 20.9, "Mg": 8.4, "In": 46.3}}, "structure": {"cell": {"a": 7.496, "c": 4.658}, "sites": [["Dy", "3f", 0.4348, 0, 0], ["Mg", "3g", 0.7587, 0, 0.5], ["In", "1a", 0, 0, 0], ["In", "2d", "1/3", "2/3", 0.5]], "relaxed_in": "r²SCAN", "starting_structure": "a calculated one from the Materials Project"}, "ground_state": {"method": "r²SCAN", "program": "our DFT code", "energy_above_hull_meV_per_atom": 0, "magnetic_order_without_4f_moments": "none"}, "notes_on_the_results": {"notes": ["The remaining notes are on the crystal's structure and ground state.", "Learned potentials relaxed some other structures of this formula and put them higher, and DFT didn't calculate them, so one may still be lower."]}, "run_times": {"this_property": ["Our DFT code, r²SCAN single point with Bader charges (9 atoms, 539 k-points): 37 s on 4 vCPUs (AMD EPYC)."]}}